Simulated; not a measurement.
{"formula": "Ca2PdSn2", "space_group": "P4/mbm", "property": "relaxed structure and formation energy", "method": {"name": "r²SCAN", "program": "dft", "known_error": "On alloys and other crystals with few anions or none in our tests, it missed measured formation enthalpies by 0.05 eV per atom and volumes by 1.5% on average. Its competing phases and elements may have used any of our builds. Put on one zero, their energies agreed within 0.13 meV per atom in nine of ten, but about one magnetic run in fifty ended in another state."}, "notes": ["A learned potential took the relaxation's first steps, and DFT finished it. No distortion of lower symmetry was looked for, except any that an order of spins or orbitals brings, so the crystal may be unstable against one.", "The values with spin–orbit coupling rest on a further run, with no atom moved. All the others leave it out.", "The hull is built from a list of measured and predicted phases of these elements, in the same method. Most of those were relaxed by a learned potential and then loosely by DFT, which in a few left the potential's cell as it was.", "In our tests the cohesive energies of 22 transition metals missed by 0.4 eV per atom on average, and a compound carries its elements' errors in proportion.", "The states at the Fermi level are averaged over about 0.1 eV.", "The formation energy is relative to fcc Ca, fcc Pd (ferromagnetic in r²SCAN, unlike the real metal; the moments lower that metal by about 10 meV per Pd atom) and grey Sn.", "r²SCAN puts grey tin, the reference for Sn, about 0.1 eV per atom too far below white tin, the metal (against the real difference in Mehl et al., arXiv:2010.07168). So a metal's formation energy can be about 0.1 eV too high for each Sn atom, as our fit to measured intermetallics also finds, with a wide scatter. That changes its energy above the hull only where elemental Sn is a competing phase."], "values": {"formation_energy_eV_per_atom": -0.72, "energy_above_hull_meV_per_atom": 89, "cohesive_energy_eV_per_atom": 3.68, "band_gap_eV": 0.0, "states_at_fermi_level_per_eV_per_atom": 0.24, "unenhanced_sommerfeld_coefficient_mJ_per_K2_per_mol_of_atoms": 0.57, "density_g_per_cm3": 5.52, "volume_Å3_per_atom": 25.49, "magnetic_order": "none", "formation_energy_with_spin_orbit_eV_per_atom": -0.72, "band_gap_with_spin_orbit_eV": 0.0, "states_at_fermi_level_with_spin_orbit_per_eV_per_atom": 0.24, "dimensions_of_bonding": 3, "is_polar": false, "nearest_neighbours_Å": {"Pd–Sn": 2.76, "Ca–Sn": 3.12}, "neighbours": {"Ca": "6 Sn (2 at 3.12 and 4 at 3.33 Å), 5 Ca (1 at 3.38 and 4 at 3.80 Å) and 4 Pd at 3.64 Å", "Pd": "4 Sn at 2.76 Å and 8 Ca at 3.64 Å", "Sn": "2 Pd at 2.76 Å, 1 Sn at 2.96 Å and 6 Ca (2 at 3.12 and 4 at 3.33 Å)"}, "lowest_mixture_of_other_formulas": [{"formula": "Ca3PdSn3", "space_group": "C2/m", "share_of_atoms": 0.7, "formation_energy_eV_per_atom": -0.795, "structure_is_from": "Alexandria"}, {"formula": "CaPdSn", "space_group": "Pnma", "share_of_atoms": 0.3, "formation_energy_eV_per_atom": -0.843, "structure_is_from": "the Materials Project"}], "energy_above_that_mixture_meV_per_atom": 89}, "structure": {"cell": {"a": 7.204, "c": 4.912}, "sites": [["Ca", "4g", 0.1659, 0.6659, 0], ["Pd", "2b", 0, 0, 0.5], ["Sn", "4h", 0.3549, 0.8549, 0.5]], "relaxed_in": "r²SCAN", "before_relaxation": {"source": "a calculated one from the Alexandria database", "space_group": "P4/mbm", "cell": {"a": 7.246, "c": 4.925}, "sites": [["Ca", "4g", 0.1661, 0.6661, 0], ["Pd", "2b", 0, 0, 0.5], ["Sn", "4h", 0.3549, 0.8549, 0.5]]}}, "notes_on_the_results": {"notes": ["Another structure of this formula, one from OQMD in space group C2/m, lies 83 meV per atom below the crystal. That structure has a formation energy of −0.804 eV per atom and 25.8 Å³ per atom, and is listed with 10 atoms in its primitive cell. On its own mesh of k-points, that structure's gap is zero in r²SCAN.", "No moments survive from a start with parallel spins.", "Its electrons could fill whole bands, but these overlap the next by at least 0.98 eV."]}, "run_times": {"relaxation_and_ground_state": ["The learned potential PET-MAD, first guess at the structure, which DFT may not use (10 atoms): 12 s on 4 vCPUs (Intel Xeon).", "r²SCAN single point, 4 runs (10 atoms): from 19 s (48 k-points, spin-polarised) to 26 s (350 k-points) on 4 vCPUs (Intel Xeon), summing to 86 s.", "r²SCAN relaxation (10 atoms, 144 k-points, 5 steps): 34 s on 4 vCPUs (Intel Xeon).", "r²SCAN single point with band energies (10 atoms, 180 k-points, bands at 106 k-points): 17 s on 16 vCPUs (Intel Xeon).", "r²SCAN single point with density of states (10 atoms, 64 k-points, 512-point k-mesh for the density of states): 23 s on 4 vCPUs (Intel Xeon).", "r²SCAN+SOC single point with density of states (10 atoms, 64 k-points, 512-point k-mesh for the density of states): 24 s on 16 vCPUs (Intel Xeon).", "Together these used 21 vCPU-minutes."]}}